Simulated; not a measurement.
{"formula": "Tb4GaSbS9", "space_group": "Aea2", "property": "relaxed structure and ground state", "method": {"name": "r²SCAN", "program": "VASP 6.6.1", "in_general": "The crystal is relaxed with density functional theory in VASP, a plane-wave PAW code, using r²SCAN, a meta-GGA functional, with spin. DFT starts from a learned potential's guess (PET-MAD or PET-OMat) where that lies near the starting structure, and from the starting structure too where the guess goes far. A few collinear magnetic orders are tried wherever a moment survives, and the relaxation keeps the starting symmetry unless such an order lowers it. All this is at 0 K, for perfectly ordered crystals, without zero-point energy, spin–orbit coupling, a Hubbard U or long-range dispersion forces. VASP gives the energies, forces and stresses, and our own optimiser moves the atoms and the cell, with the stress corrected for the finite cutoff.", "caveats": ["Holding 4f in the core leaves false steps in formation energy. Beyond La's own error against measurement, our sesquioxides in plain r²SCAN are bound too weakly by 0.4 eV for each Pr, 0.2 for Nd and 0.1 for Sm, Gd or Lu, and too strongly by 0.1 for Tb to Er and 0.25 for Tm.", "The steps are smaller in halides and alloys. The energy above competing phases mostly cancels these steps. A frozen 4f shell overstates the lanthanides' contraction. In our r²SCAN tests against measured cells, insulators' volumes were typically 2% too large with Pr or Nd and 1 to 2% too small with Dy to Tm, against 0.5% too large with Y, La or Lu.", "Our PAW files hold the 4f electrons of Tb in the core, as those of a trivalent ion, so its 4f moments and levels are left out unless a method treats that shell by name."]}, "notes": ["Tb is calculated as trivalent, with its 4f electrons held in the core, so their moment and levels are left out.", "Holding 4f in the core leaves false steps in formation energy. Beyond La's own error against measurement, our sesquioxides in plain r²SCAN are bound too weakly by 0.4 eV for each Pr, 0.2 for Nd and 0.1 for Sm, Gd or Lu, and too strongly by 0.1 for Tb to Er and 0.25 for Tm. The steps are smaller in halides and alloys. The energy above competing phases mostly cancels these steps. A frozen 4f shell overstates the lanthanides' contraction. In our r²SCAN tests against measured cells, insulators' volumes were typically 2% too large with Pr or Nd and 1 to 2% too small with Dy to Tm, against 0.5% too large with Y, La or Lu."], "values": {"volume_Å3_per_atom": 22.17, "density_g_per_cm3": 5.57, "band_gap_eV": 2.61, "least_direct_gap_eV": 2.66, "magnetic_order_without_4f_moments": "none"}, "structure": {"cell": {"a": 13.536, "b": 13.891, "c": 14.149}, "sites": [["Tb", "8b", 0.0994, 0.1717, 0], ["Tb", "8b", 0.1041, 0.1097, 0.4524], ["Tb", "8b", 0.1859, 0.1659, 0.7187], ["Tb", "8b", 0.1883, 0.3904, 0.4917], ["Ga", "8b", 0.0907, 0.3947, 0.2273], ["Sb", "8b", 0.1138, 0.4203, 0.7635], ["S", "4a", 0, 0, 0.0075], ["S", "4a", 0, 0, 0.635], ["S", "8b", 0.013, 0.1929, 0.8196], ["S", "8b", 0.0696, 0.254, 0.5748], ["S", "8b", 0.0817, 0.0939, 0.256], ["S", "8b", 0.0994, 0.4095, 0.9361], ["S", "8b", 0.1885, 0.3008, 0.1324], ["S", "8b", 0.1972, 0.4865, 0.3155], ["S", "8b", 0.2446, 0.2323, 0.3869], ["S", "8b", 0.2466, 0.058, 0.0709]], "relaxed_in": "r²SCAN", "starting_structure": "a measured one from the Crystallography Open Database", "before_relaxation": {"space_group": "Aea2", "cell": {"a": 13.53, "b": 13.85, "c": 14.05}, "sites": [["Tb", "8b", 0.1008, 0.1716, 0], ["Tb", "8b", 0.1036, 0.1113, 0.4472], ["Tb", "8b", 0.1824, 0.1658, 0.7167], ["Tb", "8b", 0.1864, 0.3908, 0.4897], ["Ga", "8b", 0.0919, 0.3949, 0.2266], ["Sb", "8b", 0.1129, 0.4203, 0.7594], ["S", "4a", 0, 0, 0.0079], ["S", "4a", 0, 0, 0.6345], ["S", "8b", 0.0088, 0.1957, 0.8211], ["S", "8b", 0.0681, 0.2531, 0.5738], ["S", "8b", 0.0814, 0.0941, 0.2491], ["S", "8b", 0.0994, 0.4105, 0.9327], ["S", "8b", 0.1901, 0.3014, 0.1312], ["S", "8b", 0.1971, 0.4887, 0.3149], ["S", "8b", 0.2458, 0.2342, 0.3837], ["S", "8b", 0.2489, 0.0573, 0.0688]]}}, "measured": ["Measured at an unlisted temperature: a = 13.530 Å, b = 13.850 Å and c = 14.050 Å (Chen et al., Journal of the American Chemical Society, 2011; COD 4105842). The relaxed volume is 1.1% larger. In the measured cell, the relaxed fractional coordinates put every atom within 0.09 Å of its measured place."], "notes_on_the_results": {"notes": ["Relaxed Tb₄GaSbS₉: space group Aea2, 60 atoms in the primitive cell, 22.17 Å³ per atom, 5.57 g/cm³", "Neighbours: Tb1 has 7 S (6 at 2.72 to 2.86 and 1 at 3.43 Å) [2 more S at 3.79 to 3.90 Å]. Tb2 has 7 S (6 at 2.69 to 2.80 and 1 at 3.31 Å) [2 more S at 3.68 to 3.73 Å]. Tb3 has 8 S (6 at 2.72 to 2.85 and 2 at 3.34 to 3.61 Å). Tb4 has 7 S at 2.70 to 2.99 Å [1 more S at 3.83 Å]. Ga has 4 S (1 at 2.27, 2 at 2.29 and 1 at 2.31 Å) [GaS₄ tetrahedron, angles 106 to 113°]. Sb has 4 S (2 at 2.45, 1 at 2.66 and 1 at 2.82 Å) [SbS₄, all to one side, with angles of 80 to 160°]. S1 has 4 Tb (2 at 2.74 and 2 at 2.98 Å). S2 has 2 Ga at 2.31 Å (111° apart) and 4 Tb (2 at 3.31 and 2 at 3.61 Å). S3 has 1 Ga at 2.27 Å and 2 Tb at 2.77 and 2.82 Å. S4 and S9 have 4 Tb at 2.69 to 2.85 Å. S5 has 2 Sb at 2.45 and 2.66 Å and 2 Tb at 2.80 and 3.34 Å. S6 has 1 Sb at 2.45 Å and 4 Tb (3 at 2.78 to 2.99 and 1 at 3.43 Å). S7 has 1 Ga at 2.29 Å and 3 Tb (1 at 2.81, 1 at 2.86 and 1 at 2.88 Å). S8 has 1 Ga at 2.29 Å, 1 Sb at 2.82 Å and 2 Tb at 2.83 and 2.85 Å. S10 has 4 Tb (1 at 2.70, 1 at 2.72 and 2 at 2.73 Å). The shortest Tb–Sb distance is 3.72 Å, Sb–Sb 3.80 Å, Ga–Ga 3.82 Å, Tb–Ga 3.84 Å and Tb–Tb 3.99 Å.", "Formation energy: −1.816 eV per atom, from hcp Tb (space group P6_3/mmc; taken without spin, though weak 5d moments would lower it by about 20 meV per atom), α-Ga (space group Cmce), rhombohedral Sb (space group R-3m) and orthorhombic S₈ (space group Fddd).", "Magnetism: no moments survive from a start with parallel spins. Tb's 4f moment is left out, since its 4f electrons are held in the core.", "Band gap (r²SCAN): 2.61 eV, indirect, from a point near k = (0.33, 0, 0) to the zone-boundary point k = (0, 0, 1). The least direct gap is 2.66 eV, at a point near k = (0.28, 0, 0.01). Here k is in the reciprocal axes of the conventional cell."]}, "run_times": {"this_calculation": ["The learned potential PET-OMat, first guess at the structure, which DFT may not use (60 atoms): 9 s on 4 vCPUs (AMD EPYC).", "VASP, r²SCAN single point, 2 runs (60 atoms): 32 min (3×3×3 k-mesh) and 2.0 h (4 k-points, spin-polarised, light settings) on 16 vCPUs.", "The learned potential PET-OMat, finite-difference Hessian to precondition DFT's relaxation (60 atoms): 21 s on 4 vCPUs (Intel Xeon).", "VASP, r²SCAN relaxation (60 atoms, 4 k-points, 5 steps): 46 min on 16 vCPUs (Intel Xeon).", "VASP, r²SCAN single point with band energies (60 atoms, 8 k-points, bands at 99 k-points): 5.2 h on 16 vCPUs (AMD EPYC).", "Together these used 136 vCPU-hours."]}}